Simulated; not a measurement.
{"formula": "FeMoO4F", "space_group": "P4/nmm", "property": "electric field gradients and quadrupole couplings", "method": {"name": "r²SCAN+U (U = 2.5 eV on Fe and 2.7 eV on Mo)", "program": "dft", "known_error": "In our tests on 74 crystals, none a known magnet or with a U, 83 quadrupole couplings lay typically 10% from the measured ones, but small ones can be far off, and in four salts with nearly degenerate d orbitals Fe's Mössbauer splittings were mostly 1.6 to 3 times too large."}, "notes": ["The gradients are for atoms at rest. Vzz is the tensor's principal value of largest size. A coupling is the size of eQVzz/h, for the isotope's tabulated quadrupole moment Q (Stone, IAEA, INDC(NDS)-0833, 2021).", "The gradients are those of the magnetic state, whose order, uneven filling of the orbitals or slight distortion can give a site a gradient or an asymmetry that the structure's symmetry forbids. Where it makes a site's atoms differ, the largest is given. An NQR line leaves out the hyperfine field of that order, which would split it.", "The remaining notes are on the crystal's structure and ground state.", "In our tests on oxides, the gap in r²SCAN with a U missed measured ones by 0.5 eV on average, and was about as often too wide as too narrow.", "r²SCAN+U can choose the wrong magnetic order, or give one to a crystal that really has none."], "structure": {"origin_choice": 2, "cell": {"a": 6.872, "c": 4.021}, "sites": [["Fe", "2c", 0.25, 0.25, 0.26], ["Mo", "2a", 0.75, 0.25, 0], ["O", "8i", 0.25, 0.5373, 0.2455], ["F", "2c", 0.25, 0.25, 0.7497]], "relaxed_in": "r²SCAN+U (U = 2.5 eV on Fe and 2.7 eV on Mo)", "starting_structure": "a calculated one from the Open Quantum Materials Database"}, "values": {"sites": {"Fe": {"Vzz_1e21_V_per_m2": 5.07, "asymmetry": 0.0}, "Mo": {"Vzz_1e21_V_per_m2": 6.85, "asymmetry": 0.01, "isotope": "95Mo", "quadrupole_coupling_size_MHz": 3.65, "highest_NQR_line_MHz": 1.09}, "O": {"Vzz_1e21_V_per_m2": 4.45, "asymmetry": 0.29, "Vzz_axis": "at 17° to its shortest bond (to Mo)", "isotope": "17O", "quadrupole_coupling_size_MHz": 2.76, "highest_NQR_line_MHz": 0.814}, "F": {"Vzz_1e21_V_per_m2": 12.1, "asymmetry": 0.0}}}, "ground_state": {"method": "r²SCAN+U", "program": "dft", "energy_above_hull_meV_per_atom": 10, "magnetic_order": "antiferromagnetic"}, "notes_on_the_results": {"notes": ["By Löwdin's projections, O's p orbital along the axis of Vzz holds 1.55 electrons, and the two across it 1.67 each on average. These counts move charge from anions to cations, so they compare only between sites with like neighbours, and to about 0.03 electron. In our tests an imbalance of under 0.2 electron followed the gradient poorly."]}, "run_times": {"this_property": ["r²SCAN+U single point with electric field gradients (28 atoms, 96 k-points, spin-polarised): 29 s on 16 vCPUs (AMD EPYC).", "r²SCAN+U single point (28 atoms, 96 k-points, spin-polarised): 31 s on 16 vCPUs (AMD EPYC).", "Together these used 16 vCPU-minutes."]}}